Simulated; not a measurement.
{"property": "formation energy and charge levels of a defect in a 2D semiconductor or insulator", "host": "monolayer WSe₂ (2H)", "formula": "WSe2", "defect": "C on a site of W", "symbol": "C_W", "series": ["Atoms on a site of W, in monolayer WSe₂, with what is put in changing", "Monolayers with C on the site of a cation, with the host changing"], "method": "Plane-wave PAW DFT in our DFT code, on a free-standing monolayer that repeats only in its plane, with no symmetry and no vibrations. r²SCAN+rVV10 made 92 rough relaxations in a cell of 48 sites at one k-point, from different sites, remade bonds, random moves and net spins, and from the lowest neutral shapes among 120 relaxations in a learned potential. The search had no starts from the learned potential PET-MAD. In 3,051 other cases its starts gave a neutral form over 0.1 eV (4% of a typical gap) below the other first starts' in 1.0%, and such a form of another defect in 2.4%. That test covered only neutral states. r²SCAN+rVV10 relaxed the lowest few at each charge in the main cell of 108 sites at Γ, and HSE06, which has no dispersion here, relaxed the lowest few of those, and each charge's shape at the next. r²SCAN+rVV10 also tried HSE06's lowest. rev-vdW-DF2 relaxed only r²SCAN+rVV10's lowest, or failing that HSE06's. Each of these three functionals has its own lattice, which is held. Forces were brought under 0.025 eV/Å. The charges from −2 to +2 were tried. The screened hybrid is a single point on HSE06's structure. It is r²SCAN with a share of exact exchange that follows the sheet's calculated screening, from 6% at short range to 100% at long range. Spin–orbit coupling is only in the values that name it, which are single points with any moment along the normal. Each listed charge's lowest state in the main cell was tested by our DFT code's search for lower electronic states. A charged cell is corrected to a lone defect by our own form of the dielectric-slab correction (after Komsa and others, Phys. Rev. X 4, 031044), with r²SCAN+rVV10's static polarisabilities and the far atoms' potentials.", "lab_check_and_known_error": "This kind missed its lab check for levels, sites and ionisation energies, and passed it for the type of doping. The levels were measured by tunnelling in Mo and W dichalcogenides on substrates, while these sheets are free, and are themselves uncertain by 0.1 to 0.35 eV. With spin–orbit shifts added, HSE06's one-electron levels missed 21 measured depths by 0.30 eV on average (14% of the gap, against a mark of 10%), mostly by being shallower, and ordered 87% of clearly different pairs rightly. Its charge transition levels missed 12 by 0.29 eV (15%), the screened hybrid's by 0.27 (14%), and both ordered only 55% rightly. HSE06 had the measured type of doping in 24 of 26 cases, and the site, shape or spin in 10 of 14, some of them measured on thicker crystals, and two hosts' ionisation energies missed by 3% on average. Before doubtful measurements were set aside those were 25 of 29, 10 of 15 and, for three hosts, 6%. No formation energy was checked against a measurement. In r²SCAN+rVV10, and mostly in Mo and W dichalcogenides, a cell about twice as large moved formation energies and levels by 0.02 eV on average (under 1% of the mean energy or gap), though a shallow carrier's can move by 0.2. In that functional VASP repeated 49 formation energies to 0.02 eV on average (0.7% of their mean size), and 99 levels to under 0.01 eV (0.3% of the gap). In 59 cases from across this kind, a search with three times the starts found an HSE06 state that was over 0.1 eV lower (4% of a typical gap) at 10 of 195 charges, by up to 0.85 eV, though at none in a Mo or W dichalcogenide.", "definitions": "A defect counts as named while its guests stay near their sites and no other atom leaves its own by most of a bond. Other defects of the same atoms, such as swaps, weren't searched in full. Charge transition levels are thermodynamic, between the lowest shapes and spins found at each charge, and include the weakly screened energy of charging a sheet in vacuum. Of the band gaps, only the screened hybrid's and G₀W₀'s have that energy too, so a level just beyond another method's edge (a negative depth) can be inside a free sheet's gap. The screened hybrid's depths can be a few tenths of an eV too large, as its gap is mostly wider than G₀W₀'s and lacks spin–orbit coupling. A substrate or a dielectric would narrow the gap, and make donors and acceptors shallower. A carrier spreads over the cell if its mean weight on the outer half of the atoms is over 60% of that on all. A charge that is only such a carrier isn't counted, and a method that doesn't hold a charge has no value for its levels. A defect that is positive at mid-gap acts as a donor, and one that is negative as an acceptor, while a neutral one may still be a deep trap. There two charges are given where a level lies within 0.1 eV, and a neutral defect's spread carrier counts as given up. The screening length is 2π times the in-plane polarisability. One-electron levels are Kohn–Sham eigenvalues above that method's valence band, aligned by the far atoms with no charge correction. They're among the ten bands on either side of the last filled one, less those that spread over the cell. Without spin or spin–orbit coupling each holds two electrons. HSE06's solid reservoirs have r²SCAN+rVV10's cells, which are scaled to its own minimum unless they hold layers, chains or molecules. In a limit that is rich in one of the host's elements, the monolayer sets the other's, and no further compound is considered. A method in which the monolayer is unstable against its elements has no such limits. Heights count from the bent sheet, and nearest atoms are in Å from the defect's middle, with z along the normal. Moments are Hirshfeld's. A small v is a vacancy.", "notes": ["C_W(0) is counted, in r²SCAN+rVV10 and the runs that start from it, with another shape. There: One C lies 0.44 Å along the normal and 1.22 Å sideways from a site of W, with 3 Se at 1.94 and 1.96 (×2) Å and 2 W at 2.22 and 2.70 Å. From it, that site's other neighbours are 3 Se at 3.07, 3.37 and 3.85 Å.", "C_W(0) has another spin within 0.05 eV in HSE06, so its spin is undecided.", "C_W(-1) is counted, in r²SCAN+rVV10 and the runs that start from it, with another shape. There: One C lies 0.40 Å along the normal and 1.21 Å sideways from a site of W, with 3 Se at 1.94 and 1.96 (×2) Å and 2 W at 2.23 and 2.70 Å. From it, that site's other neighbours are 3 Se at 3.06, 3.41 and 3.79 Å.", "In r²SCAN+rVV10 the level to the charge +2 lies well inside the valence band, and isn't listed."], "host_values": {"lattice_constants_Å": {"HSE06": [3.287], "r²SCAN+rVV10": [3.299], "rev-vdW-DF2": [3.304]}, "bonds_in_HSE06_Å": {"W–Se": [2.52]}, "band_gap_eV": {"HSE06": 2.08, "screened hybrid": 2.58, "r²SCAN+rVV10": 1.7, "rev-vdW-DF2": 1.6, "r²SCAN+rVV10 with spin–orbit coupling": 1.41, "G₀W₀ from r²SCAN, on HSE06's structure": 2.35}, "valence_band_from_the_vacuum_eV": {"HSE06": -5.47, "screened hybrid": -5.77, "r²SCAN+rVV10": -5.34, "rev-vdW-DF2": -5.31, "r²SCAN+rVV10 with spin–orbit coupling": -5.09}, "static_screening_length_in_r²SCAN+rVV10_Å": 44.1, "formation_energy_eV_per_formula_unit": {"HSE06": -1.94, "r²SCAN+rVV10": -1.62, "rev-vdW-DF2": -1.48}}, "formation_energy_when_neutral_eV": {"caution": "Some of these results are doubtful; see the notes after them.", "from graphite and bcc W": {"HSE06": 7.48, "r²SCAN+rVV10": 7.08, "rev-vdW-DF2": 6.7}, "on the two limits": "They are lower bounds, since a guest's own compounds with the host's elements may form first, which can raise them by several eV.", "W-rich, with C from graphite": {"HSE06": 7.48, "r²SCAN+rVV10": 7.08, "rev-vdW-DF2": 6.7}, "Se-rich, with C from graphite": {"HSE06": 5.54, "r²SCAN+rVV10": 5.46, "rev-vdW-DF2": 5.22}, "notes_on_the_results": {"caution": ["At the charge 0, r²SCAN+rVV10 has another shape or spin than HSE06, and rev-vdW-DF2 starts from that."]}}, "charge_with_the_Fermi_level_at_mid_gap": {"HSE06": "0 or -1", "screened hybrid": "0 or -1", "r²SCAN+rVV10": "0", "rev-vdW-DF2": "0"}, "charges_stable_within_the_gap": {"HSE06": [1, 0, -1], "screened hybrid": [1, 0, -1, -2]}, "charge_transition_levels": [{"transition": "(+1/0)", "caution": "Some of these results are doubtful; see the notes after them.", "from_the_vacuum_eV": {"HSE06": -5.27, "screened hybrid": -5.22, "r²SCAN+rVV10": -5.27, "rev-vdW-DF2": -5.33, "r²SCAN+rVV10 with spin–orbit coupling": -5.23}, "above_the_valence_band_eV": {"HSE06": 0.21, "screened hybrid": 0.55, "r²SCAN+rVV10": 0.08, "rev-vdW-DF2": -0.02, "r²SCAN+rVV10 with spin–orbit coupling": -0.14}, "below_the_conduction_band_eV": {"HSE06": 1.87, "screened hybrid": 2.03, "r²SCAN+rVV10": 1.62, "rev-vdW-DF2": 1.62, "r²SCAN+rVV10 with spin–orbit coupling": 1.55}, "notes_on_the_results": {"caution": ["At the charge 0, r²SCAN+rVV10 has another shape or spin than HSE06, and rev-vdW-DF2 starts from that."]}}, {"transition": "(0/-1)", "from_the_vacuum_eV": {"HSE06": -4.36, "screened hybrid": -4.39, "r²SCAN+rVV10": -4.32, "rev-vdW-DF2": -4.29, "r²SCAN+rVV10 with spin–orbit coupling": -4.29}, "above_the_valence_band_eV": {"HSE06": 1.11, "screened hybrid": 1.38, "r²SCAN+rVV10": 1.03, "rev-vdW-DF2": 1.03, "r²SCAN+rVV10 with spin–orbit coupling": 0.8}, "below_the_conduction_band_eV": {"HSE06": 0.96, "screened hybrid": 1.2, "r²SCAN+rVV10": 0.68, "rev-vdW-DF2": 0.57, "r²SCAN+rVV10 with spin–orbit coupling": 0.61}, "notes_on_the_results": {"caution": ["At the charge 0, r²SCAN+rVV10 has another shape or spin than HSE06, and rev-vdW-DF2 starts from that. At the charge -1, r²SCAN+rVV10 has another shape or spin than HSE06, and rev-vdW-DF2 starts from that."]}}, {"transition": "(-1/-2)", "caution": "Some of these results are doubtful; see the notes after them.", "from_the_vacuum_eV": {"HSE06": -3.36, "screened hybrid": -3.37, "r²SCAN+rVV10": -3.38, "rev-vdW-DF2": -3.45, "r²SCAN+rVV10 with spin–orbit coupling": -3.37}, "above_the_valence_band_eV": {"HSE06": 2.12, "screened hybrid": 2.39, "r²SCAN+rVV10": 1.96, "rev-vdW-DF2": 1.86, "r²SCAN+rVV10 with spin–orbit coupling": 1.72}, "below_the_conduction_band_eV": {"HSE06": -0.04, "screened hybrid": 0.18, "r²SCAN+rVV10": -0.26, "rev-vdW-DF2": -0.26, "r²SCAN+rVV10 with spin–orbit coupling": -0.31}, "notes_on_the_results": {"caution": ["At the charge -1, r²SCAN+rVV10 has another shape or spin than HSE06, and rev-vdW-DF2 starts from that."]}}], "agreement_of_the_methods": "HSE06, r²SCAN+rVV10 and rev-vdW-DF2 agree on the sign of the formation energy from the elements, and span 0.78 eV, or 10% of the largest. HSE06, screened hybrid, r²SCAN+rVV10 and rev-vdW-DF2 agree on its charge at mid-gap, though a level lies close to there. From the vacuum, the 4 functionals' (+1/0) levels span 0.11 eV, or 5% of HSE06's gap. From the vacuum, the 4 functionals' (0/-1) levels span 0.10 eV, or 5% of HSE06's gap. From the vacuum, the 4 functionals' (-1/-2) levels span 0.09 eV, or 4% of HSE06's gap.", "states": [{"charge": 1, "method": "HSE06", "net_spin_μB": 1, "structure": "One C lies 0.44 Å along the normal and 1.22 Å sideways from a site of W, with 3 Se at 1.93 and 1.96 (×2) Å and 2 W at 2.21 and 2.67 Å. From it, that site's other neighbours are 3 Se at 3.05, 3.41 and 3.89 Å. The sheet bends by 0.1 Å across the cell.", "largest_moments_μB": ["W 0.42", "W 0.21", "Se 0.09", "W 0.05"], "Bader_charges_e": ["C -0.83"], "one_electron_levels_in_the_gap_eV": {"HSE06": ["0.09: up, filled, 62% on W, 37% on Se", "0.85: up, empty, 58% on W, 41% on Se", "1.83: up, empty, 67% on W, 30% on Se", "1.97: up, empty, 63% on W, 35% on Se", "2.07: up, empty, 63% on W, 35% on Se", "0.76: down, empty, 62% on W, 37% on Se", "1.05: down, empty, 57% on W, 42% on Se", "1.87: down, empty, 64% on W, 33% on Se"], "r²SCAN+rVV10 with spin–orbit coupling": ["0.24: empty", "0.34: empty", "0.48: empty", "1.19: empty", "1.23: empty", "1.33: empty"]}, "charge_correction_eV": 0.73, "nearest_atoms": ["C -0.58 0.18 0.48", "Se -0.62 -0.88 -1.14", "Se -1.10 -1.11 1.84", "Se 0.53 1.51 1.38", "W -2.75 -0.11 0.15", "Se 2.32 -1.19 1.63", "Se 2.34 -1.23 -1.69", "W -1.16 2.73 -0.06", "Se 0.49 1.89 -1.81", "Se -2.77 1.85 1.74", "W -1.03 -3.04 0.16", "W 2.16 2.71 -0.19", "W 3.93 -0.29 -0.08", "W 2.31 -3.09 0.05", "Se -2.77 1.71 -1.65"], "next_states_found": [{"higher_by_eV": {"HSE06": 0.09}, "net_spin_μB": 1, "structure": "One Se lies 0.83 Å inwards and 0.76 Å sideways from a site of Se, with 1 C at 1.99 Å, 2 W at 2.57 Å and 1 Se at 2.85 Å. One C lies 0.95 Å along the normal and 0.20 Å sideways from a site of W, with 4 Se at 1.98 (×2) and 2.00 (×2) Å. From it, that site's other neighbours are 2 Se at 3.40 Å. Those two sites are 2.52 Å apart."}, {"higher_by_eV": {"HSE06": 0.27}, "net_spin_μB": 3, "structure": "One C lies 0.40 Å along the normal and 1.23 Å sideways from a site of W, with 3 Se at 1.94 and 1.96 (×2) Å and 2 W at 2.21 and 2.66 Å. From it, that site's other neighbours are 3 Se at 3.04, 3.36 and 3.77 Å."}]}, {"charge": 0, "method": "HSE06", "net_spin_μB": 0, "structure": "One Se lies 0.82 Å inwards and 0.78 Å sideways from a site of Se, with 1 C at 1.99 Å, 2 W at 2.57 Å and 3 Se at 2.84 and 2.87 (×2) Å. One C lies 0.94 Å along the normal and 0.17 Å sideways from a site of W, with 4 Se at 1.99 Å. From it, that site's other neighbours are 2 Se at 3.37 Å. Those two sites are 2.52 Å apart.", "Bader_charges_e": ["Se -0.07", "C -0.61"], "one_electron_levels_in_the_gap_eV": {"HSE06": ["0.27: filled, 67% on W, 32% on Se", "0.99: empty, 51% on Se, 48% on W"], "r²SCAN+rVV10 with spin–orbit coupling": ["0.14 (×2): filled", "0.52 (×2): empty", "1.31 (×2): empty"]}, "nearest_atoms": ["Se -0.41 -0.24 -0.81", "C 0.41 0.24 0.94", "Se -1.07 -0.62 1.92", "Se 0.50 2.14 1.51", "Se 2.10 -0.64 1.51", "W -2.70 0.41 0.16", "W -1.00 -2.55 0.16", "Se 0.50 2.34 -1.69", "Se 2.28 -0.74 -1.69", "Se -2.65 -3.40 -1.56", "Se -4.27 -0.60 -1.55", "Se -2.75 2.19 -1.63", "Se 0.52 -3.48 -1.63", "W 3.88 0.24 -0.15", "W 2.15 3.24 -0.15", "W -1.20 3.24 0.00", "W 2.20 -2.66 0.00", "Se -2.77 2.31 1.74", "Se 0.62 -3.55 1.74"], "next_states_found": [{"higher_by_eV": {"HSE06": 0.02}, "net_spin_μB": 0, "structure": "One C lies 0.42 Å along the normal and 1.21 Å sideways from a site of W, with 3 Se at 1.92 and 1.95 (×2) Å and 2 W at 2.22 and 2.70 Å. From it, that site's other neighbours are 3 Se at 3.06, 3.38 and 3.84 Å. Its moments are opposed (a broken-symmetry state), so this isn't a true gap between multiplets."}, {"higher_by_eV": {"HSE06": 0.05}, "net_spin_μB": 2, "structure": "One C lies 0.41 Å along the normal and 1.21 Å sideways from a site of W, with 3 Se at 1.92 and 1.95 (×2) Å and 2 W at 2.22 and 2.69 Å. From it, that site's other neighbours are 3 Se at 3.04, 3.42 and 3.84 Å."}]}, {"charge": -1, "method": "HSE06", "net_spin_μB": 1, "structure": "One Se lies 0.76 Å inwards and 0.68 Å sideways from a site of Se, with 1 C at 2.01 Å, 2 W at 2.56 Å and 1 Se at 2.87 Å. One C lies 0.88 Å along the normal and 0.22 Å sideways from a site of W, with 4 Se at 1.98 (×3) and 2.01 Å. From it, that site's other neighbours are 2 Se at 3.38 Å. Those two sites are 2.52 Å apart.", "largest_moments_μB": ["W 0.25", "W 0.25", "Se 0.13", "Se 0.13"], "Bader_charges_e": ["Se -0.07", "C -0.59"], "one_electron_levels_in_the_gap_eV": {"HSE06": ["0.08: up, filled, 65% on W, 33% on Se", "0.43: up, filled, 64% on W, 35% on Se", "0.56: up, filled, 53% on Se, 46% on W", "0.02: down, filled, 62% on Se, 37% on W", "0.13: down, filled, 62% on W, 36% on Se", "0.52: down, filled, 56% on W, 43% on Se", "1.30: down, empty, 51% on W, 48% on Se"], "r²SCAN+rVV10 with spin–orbit coupling": ["0.08: filled", "0.22: filled", "0.34: filled", "0.42: filled", "0.86: empty"]}, "charge_correction_eV": 0.74, "nearest_atoms": ["Se -0.43 -0.25 -0.89", "C 0.43 0.25 0.87", "Se -1.02 -0.59 1.90", "Se 0.57 2.14 1.46", "Se 2.13 -0.58 1.46", "W -2.67 0.42 0.15", "W -0.97 -2.52 0.15", "Se 0.57 2.39 -1.74", "Se 2.36 -0.70 -1.74", "Se -2.61 -3.37 -1.56", "Se -4.22 -0.58 -1.56", "Se -2.68 2.21 -1.63", "Se 0.58 -3.43 -1.63", "W 3.94 0.31 -0.13", "W 2.25 3.26 -0.13", "W -1.12 3.27 -0.03", "W 2.28 -2.61 -0.03", "Se -2.69 2.34 1.72", "Se 0.69 -3.50 1.72"], "next_states_found": [{"higher_by_eV": {"HSE06": 0.07}, "net_spin_μB": 1, "structure": "One C lies 0.39 Å along the normal and 1.19 Å sideways from a site of W, with 3 Se at 1.92 and 1.95 (×2) Å and 2 W at 2.23 and 2.70 Å. From it, that site's other neighbours are 3 Se at 3.04, 3.40 and 3.76 Å."}, {"higher_by_eV": {"HSE06": 0.64}, "net_spin_μB": 3, "structure": "One C lies 1.35 Å along the normal from a site of W, with 3 Se at 1.90 Å. From it, that site's other neighbours are 3 Se at 3.45 Å."}]}, {"charge": -2, "method": "HSE06", "net_spin_μB": 0, "structure": "One C lies 0.85 Å along the normal and 0.26 Å sideways from a site of W, with 4 Se at 1.96, 1.98 (×2) and 2.02 Å. From it, that site's other neighbours are 2 Se at 3.38 Å. Around a taken site of W, Se–Se has closed from 3.32 to 2.88 Å.", "Bader_charges_e": ["C -0.59"], "one_electron_levels_in_the_gap_eV": {"HSE06": ["0.15: filled, 62% on Se, 36% on W", "0.22: filled, 63% on W, 35% on Se", "0.70: filled, 53% on W, 46% on Se", "0.87: filled, 52% on Se, 47% on W"], "r²SCAN+rVV10 with spin–orbit coupling": ["0.06 (×2): filled", "0.48 (×2): filled", "0.65 (×2): filled"]}, "charge_correction_eV": 3.0, "nearest_atoms": ["C 0.00 0.00 0.82", "Se -0.87 -0.50 -0.93", "Se -1.44 -0.83 1.88", "Se 0.19 1.88 1.41", "Se 1.72 -0.78 1.41", "Se 0.18 2.16 -1.77", "Se 1.96 -0.92 -1.77", "W -3.09 0.16 0.14", "W -1.41 -2.76 0.14", "W 3.55 0.14 -0.11", "W 1.89 3.00 -0.11", "W -1.49 3.05 -0.05", "W 1.89 -2.82 -0.05", "Se -3.07 2.11 1.70", "Se 0.29 -3.71 1.70"], "next_states_found": [{"higher_by_eV": {"HSE06": 0.2}, "net_spin_μB": 0, "structure": "One C lies 0.36 Å along the normal and 1.19 Å sideways from a site of W, with 3 Se at 1.92 and 1.96 (×2) Å and 2 W at 2.24 and 2.68 Å. From it, that site's other neighbours are 3 Se at 3.03, 3.41 and 3.73 Å."}]}], "lowest_neutral_shapes_of_the_search": [{"method": "r²SCAN+rVV10, roughly, in the small cell", "above_the_lowest_eV": 0.0, "net_spin_μB": 0, "structure": "One C lies 0.43 Å along the normal and 1.21 Å sideways from a site of W, with 3 Se at 1.94, 1.96 and 1.98 Å and 2 W at 2.22 and 2.69 Å. From it, that site's other neighbours are 3 Se at 3.06, 3.35 and 3.82 Å."}, {"method": "r²SCAN+rVV10, roughly, in the small cell", "above_the_lowest_eV": 0.04, "net_spin_μB": 0, "structure": "One Se lies 0.80 Å inwards and 0.77 Å sideways from a site of Se, with 1 C at 2.02 Å, 2 W at 2.57 Å and 1 Se at 2.87 Å. One C lies 0.94 Å along the normal and 0.18 Å sideways from a site of W, with 4 Se at 2.00 (×2) and 2.01 (×2) Å. From it, that site's other neighbours are 2 Se at 3.39 Å. Those two sites are 2.53 Å apart."}, {"method": "r²SCAN+rVV10, roughly, in the small cell", "above_the_lowest_eV": 0.47, "net_spin_μB": 2, "structure": "One C lies 1.32 Å along the normal from a site of W, with 3 Se at 1.92 (×2) and 1.93 Å. From it, that site's other neighbours are 3 Se at 3.38 (×2) and 3.52 Å."}, {"method": "r²SCAN+rVV10, roughly, in the small cell", "above_the_lowest_eV": 0.56, "net_spin_μB": 0, "structure": "One C lies 1.59 Å along the normal from a site of W, with 3 Se at 1.90 Å. From it, that site's other neighbours are 3 Se at 3.58 (×2) and 3.81 Å."}], "run_times": ["r²SCAN+rVV10 single point in our DFT code (48 atoms): 18 s on 4 vCPUs (AMD EPYC).", "r²SCAN+rVV10 rough relaxations of the search, up to eight in turn, in our DFT code, 18 runs (48 atoms): 127 to 1,284 s each on 4 vCPUs (AMD EPYC 9755).", "relaxations with a learned potential, and not DFT (48 atoms): 3 s on one shared H100.", "r²SCAN+rVV10 single point in our DFT code, 6 runs (108 atoms): 36 to 234 s each on 16 vCPUs (AMD EPYC, AMD EPYC 9755).", "r²SCAN+rVV10 relaxation in our DFT code, 15 runs (108 atoms): 115 to 319 s each on 16 vCPUs (AMD EPYC 9755, Intel Xeon 6975P-C, Intel Xeon Platinum 8488C).", "HSE06 single point in our DFT code (108 atoms): 14 s on one H200.", "HSE06 relaxation in our DFT code, 14 runs (108 atoms): 13 to 32 s each on one H100.", "HSE06 search for a lower electronic state in our DFT code, 7 runs (108 atoms): 45 to 66 s each on one H100.", "r²SCAN+rVV10 search for a lower electronic state in our DFT code, 6 runs (108 atoms): 491 to 1,253 s each on 16 vCPUs (AMD EPYC 9755).", "screened hybrid single point in our DFT code (108 atoms): 24 s on one H100.", "screened hybrid single point with a search for a lower electronic state in our DFT code, 4 runs (108 atoms): 45 to 116 s each on one H100.", "rev-vdW-DF2 single point in our DFT code (108 atoms): 27 s on 16 vCPUs (AMD EPYC).", "rev-vdW-DF2 relaxation with a search for a lower electronic state in our DFT code, 4 runs (108 atoms): 122 to 454 s each on 16 vCPUs (AMD EPYC 9755).", "r²SCAN+rVV10 spin–orbit single point in our DFT code (108 atoms): 14 s on one H100.", "r²SCAN+rVV10 spin–orbit single point with a search for a lower electronic state in our DFT code, 4 runs (108 atoms): 20 to 45 s each on one H100."]}